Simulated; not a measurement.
{"property": "adsorption energy beyond DFT", "adsorbate": "AlMe3", "adsorbate_name": "trimethylaluminium", "adsorbate_formula": "C3H9Al", "surface": "bare monoclinic HfO₂(001)", "series": ["Adsorption of the methylaluminium chlorides on bare monoclinic HfO₂(001), changing the number of Cl", "Adsorption of compounds of Al on bare monoclinic HfO₂(001), changing the ligands", "Adsorption of the compounds MMe3 on bare monoclinic HfO₂(001), changing the central atom M", "Adsorption of AlMe3 on bare HfO₂, changing its form and face", "Adsorption of AlMe3 on monoclinic HfO₂(001), changing how the surface is ended"], "definition": "The energy of the slab with one adsorbate, less those of the relaxed clean slab and the free adsorbate, so that a negative one means binding. It has no zero-point, thermal or spin–orbit term.", "slab": "The slab was cut from the bulk crystal, with 4 trilayers, of which the lowest is held. Its back is bare and relaxed. Its cell has 64 O and 32 Hf, and one adsorbate on one side, which is 0.95 per nm².", "structures": "A value beyond DFT is from single points on r²SCAN+rVV10's lattice and structures, and not at its own minimum. The structure with the adsorbate is the lowest found in which it stays whole, from poses that learned potentials proposed. 1 of its C is bonded to 1 Hf of the surface; its Al is bonded to 1 O of the surface.", "methods": {"RPA": "Exact exchange and the RPA's correlation on PBEsol's orbitals, with PAW, cutoffs of 570 eV for the orbitals and 200 eV for the response, and the DFT code's own corrections for that cutoff and for the mesh. It takes the whole slab, without spin, in a cell 24 Å high, with the Γ point, and the free adsorbate in a box. rSE adds renormalised single excitations.", "the functionals": "Plane-wave PAW DFT, with a dipole correction and Gaussian smearing of 0.01 eV, extrapolated to none. r²SCAN+rVV10 relaxed the slabs at a cutoff of 570 eV with the Γ point. rev-vdW-DF2, RPBE-D3, HSE06-D3 and ωB97M-V are self-consistent single points on those structures, at 510 eV (570 for ωB97M-V). D3 is the dftd3 library's, with zero damping for RPBE and Becke–Johnson damping for HSE06. The free adsorbate is in a box, at Γ, relaxed from a conformer that the learned potential OrbMol chose. The DFT code's cutoffs are the middle of a smooth edge, and its single points have its search for lower electronic states. The slab's runs have no spin, and that with the adsorbate was tested for a magnetic state."}, "known_errors": {"beyond DFT": "This sort of face and adsorbate is unchecked against measurements. Against 13 measured energies of small molecules on bare TiO₂, RPA+rSE erred by 0.23 eV (29%) on average, nearly all by binding too strongly, which missed our marks; RPA erred by 0.06 eV (8%) on average, which met our marks; r²SCAN+rVV10 erred by 0.14 eV (18%) in the same cases. rSE can overshoot in bonds to a metal with an empty d shell. In 76 adsorptions on covalent faces, mostly weak ones (with a median of 0.4 eV), correcting a cluster to CCSD(T) moved RPA+rSE by 0.03 eV (6%) on average, and the RPA alone lay 0.09 eV (17%) from the result. In tests of convergence alone, a finer mesh or a higher response cutoff moved the RPA by 0.01 eV (1%) on average.", "the functionals": "Against 25 measured energies of small molecules on bare MgO, TiO₂ and ZnO, r²SCAN+rVV10 passed our check. It missed them by 0.12 eV on average (20% of their mean), always binding too strongly, and changes between like cases by 0.08 eV (23%). The other methods' errors in the energies were 9% in rev-vdW-DF2, 17% in RPBE-D3, 24% in HSE06-D3 and 19% in ωB97M-V. None of those adsorbates had Al, so this case counts as unchecked. In 76 adsorptions of molecules on silicon and, less often, its oxide and nitride, mostly weak ones, the mean differences from our values corrected to CCSD(T) were 8% (0.05 eV) for r²SCAN+rVV10, 10% for rev-vdW-DF2, 12% for ωB97M-V, 15% for RPBE-D3 and 17% for HSE06-D3. In 70 random cases, two searches that were at least as thorough as this one differed by over 0.05 eV in five (by up to 1.2 eV, or about 50%), and in a sixth only one of them found a minimum with the molecule whole. So a lower structure is missed in a few per cent or more. In 25 cases, 1.3 to 2 times the area moved the energy by 0.02 eV on average (1%), and 0.19 at most. In 27 cases on nine crystalline faces, a slab half as thick again moved it by 0.01 eV on average (1%) and 0.08 at most, but on rutile TiO₂(110) the thickness moved it by up to 0.3 eV (12%)."}, "notes": ["The energies count from a single molecule, but its vapour can be largely dimers or larger clusters, from which it would bind less strongly.", "The energies here count from a higher, metastable form.", "In r²SCAN+rVV10 the search also met a lower product of a reaction, so the whole adsorbate is at best metastable."], "adsorption_energy_eV": {"RPA+rSE": -2.28, "RPA": -2.12, "r²SCAN+rVV10": -2.42, "rev-vdW-DF2": -1.98, "RPBE-D3": -1.86, "HSE06-D3": -2.51, "ωB97M-V": -2.43}, "agreement": "All the methods agree on the sign.", "parts_of_RPA+rSE_eV": {"without_correlation": -0.99, "RPA_correlation": -1.13, "single_excitations": -0.16}, "structure": {"about": "In Å, from the slab's nearest atom, with z along the outward normal.", "cell_ang": [[10.179, 0.0, 0.0], [0.0, 10.368, 0.0], [0.0, 0.0, 31.0]], "adsorbate": ["Al -0.27 -0.56 1.68", "C 0.89 0.34 2.97", "H 1.93 0.40 2.63", "H 0.91 -0.16 3.95", "H 0.56 1.36 3.15", "C -2.22 -0.66 2.00", "H -2.79 -0.07 1.27", "H -2.52 -0.24 2.97", "H -2.60 -1.69 1.97", "C 0.68 -2.47 1.43", "H 0.63 -3.44 0.91", "H 1.64 -2.48 1.94", "H -0.09 -2.63 2.21"], "nearest_atoms_of_the_slab": ["O 0.00 0.00 0.00", "O -0.03 -5.46 -0.01", "Hf 1.26 -1.61 -0.77", "O -2.33 -2.77 -0.32", "O 2.91 -2.74 -0.38", "O -5.14 -0.22 0.00", "Hf -3.88 -1.48 -0.87", "Hf -1.15 -4.15 -1.13", "O 0.46 -3.04 -1.97", "O -2.66 -0.19 -1.66", "O -2.37 2.45 -0.28", "Hf -1.23 1.13 -1.18", "O 2.72 2.43 -0.26", "O 2.47 -5.39 -1.67", "Hf 1.22 -6.69 -0.91"]}, "run_times": ["the RPA on PBEsol's orbitals, in the DFT code (109 atoms): 60 s on one H100.", "the RPA on PBEsol's orbitals, in the DFT code (96 atoms): 47 s on one H200.", "the RPA on PBEsol's orbitals, for the free adsorbate, in the DFT code (13 atoms): 27 s on one H100."]}